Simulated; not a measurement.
{"formula": "CaBi2PuO8", "space_group": "Cmmm", "property": "relaxed structure and formation energy", "method": {"name": "r²SCAN", "program": "dft", "known_error": "On compounds of Pa to Cm in our tests, with or without rVV10, it missed over 50 measured formation enthalpies by 0.07 to 0.08 eV per atom and 147 volumes by 2.2% on average."}, "notes": ["A learned potential took the relaxation's first steps, and DFT finished it. No distortion of lower symmetry was looked for, except any that an order of spins or orbitals brings, so the crystal may be unstable against one.", "The values with spin–orbit coupling rest on a further run, with no atom moved and the spins started along c. All the others leave it out. With Pa to Cm we haven't tested the coupling's effect on the formation energy against measurement, and it can differ much between functionals and between programs.", "The hull is built from a list of measured and predicted phases of these elements, in the same method. Most of those were relaxed by a learned potential and then loosely by DFT, which in a few left the potential's cell as it was.", "In our tests the cohesive energies of Th to Cm missed by up to 1 eV per atom.", "Without spin–orbit coupling, which lowers free atoms of Tl, Pb, Bi and Po, the cohesive energy is too high.", "The density takes Pu's mass number as 244.", "A label such as O1 counts that element's sites, in the structure's order.", "Our list of phases has no other structure of this formula, so none was compared.", "A partly filled 5f shell has several states in r²SCAN, and a calculation can end in one that is up to 0.1 eV per atom above the lowest, with another gap and another ranking of the magnetic orders.", "The moments on plutonium are the spins alone, without the orbital moment, which opposes the spin and is usually as large or larger. The real moments on plutonium, and their order, may be quite different, or they may vanish.", "Plutonium has no stable isotope, so this crystal is radioactive.", "r²SCAN can give a metal moments that are too large, or that the real one lacks, and can choose the wrong order."], "caution": "Some of these results are doubtful; see the notes after them.", "values": {"formation_energy_eV_per_atom": -1.972, "energy_above_hull_meV_per_atom": 70, "cohesive_energy_eV_per_atom": 4.69, "band_gap_eV": 0.0, "states_at_fermi_level_per_eV_per_atom": 0.07, "unenhanced_sommerfeld_coefficient_mJ_per_K2_per_mol_of_atoms": 0.17, "density_g_per_cm3": 7.62, "volume_Å3_per_atom": 15.07, "magnetic_order": "antiferromagnetic", "kind_of_order_is_decided_in_this_method": true, "net_moment_μB_per_formula_unit": 0.0, "formation_energy_with_spin_orbit_eV_per_atom": -1.932, "band_gap_with_spin_orbit_eV": 0.0, "states_at_fermi_level_with_spin_orbit_per_eV_per_atom": 0.07, "dimensions_of_bonding": 3, "is_polar": false, "nearest_neighbours_Å": {"Pu–O": 2.01, "Bi–O": 2.18, "Ca–O": 2.29}, "neighbours": {"Ca": "6 O (2 at 2.29 and 4 at 2.38 Å) [CaO₆ octahedron, angles 68 to 112°]", "Bi": "6 O (2 at 2.18, 2 at 2.26 and 2 at 2.27 Å) [BiO₆ octahedron, angles 76 to 103°]", "Pu": "6 O (4 at 2.01 and 2 at 2.19 Å) [PuO₆ octahedron, angles 84 to 96°]", "O1": "2 Bi at 2.18 Å and 1 Ca at 2.29 Å", "O2": "1 Pu at 2.19 Å and 2 Bi at 2.26 Å", "O3": "1 Pu at 2.01 Å, 1 Bi at 2.27 Å and 1 Ca at 2.38 Å"}, "shortest_distances_of_other_pairs_Å": {"Bi–Bi": 3.43, "Ca–Pu": 3.47, "Ca–Bi": 3.98, "Bi–Pu": 4.0}, "lowest_mixture_of_other_formulas": [{"formula": "BiO2", "space_group": "C2/c", "share_of_atoms": 0.333, "formation_energy_eV_per_atom": -1.1, "structure_is_from": "the Materials Project"}, {"formula": "CaPu3O8", "space_group": "Cmmm", "share_of_atoms": 0.333, "formation_energy_eV_per_atom": -3.32, "structure_is_by_analogy": true}, {"formula": "Ca2Bi2O7", "space_group": "Imma", "share_of_atoms": 0.306, "formation_energy_eV_per_atom": -1.86, "structure_is_by_analogy": true}, {"formula": "O2", "space_group": "C2/m", "share_of_atoms": 0.028, "formation_energy_eV_per_atom": -0.028, "structure_is_from": "the Materials Project"}], "energy_above_that_mixture_meV_per_atom": 70}, "structure": {"cell": {"a": 7.189, "b": 7.256, "c": 6.933}, "sites": [["Ca", "2a", 0, 0, 0], ["Bi", "4l", 0, 0.5, 0.2475], ["Pu", "2d", 0, 0, 0.5], ["O", "4i", 0, 0.3152, 0], ["O", "4j", 0, 0.3021, 0.5], ["O", "8o", 0.1864, 0, 0.2842]], "relaxed_in": "r²SCAN", "before_relaxation": {"source": "a calculated one from the Alexandria database", "space_group": "Cmmm", "cell": {"a": 7.311, "b": 7.361, "c": 7.029}, "sites": [["Ca", "2a", 0, 0, 0], ["Bi", "4l", 0, 0.5, 0.2438], ["Pu", "2d", 0, 0, 0.5], ["O", "4i", 0, 0.3132, 0], ["O", "4j", 0, 0.2788, 0.5], ["O", "8o", 0.1837, 0, 0.2854]]}}, "notes_on_the_results": {"notes": ["The states at the Fermi level are averaged over about 0.1 eV. Its bands overlap so little that this average may be what gives it most of them, so they and the Sommerfeld coefficient are only rough.", "Through its 6 O, Ca shares edges with 2 Pu, and corners with 8 Bi. Through its 6 O, Bi shares edges with 2 Bi, and corners with 4 Ca and 4 Pu. Through its 6 O, Pu shares edges with 2 Ca, and corners with 8 Bi.", "The formation energy is relative to fcc Ca, rhombohedral Bi, distorted δ-Pu (not its usual form, antiferromagnetic in r²SCAN, unlike the real metal) and O₂ molecules.", "It has no gap, as the valence and conduction bands overlap, by at least 0.04 eV. r²SCAN puts the filled 5f levels of plutonium too high and the empty ones too low, which can close a gap. Such salts are usually insulators, so the real crystal may well have a gap.", "With spin–orbit coupling it has no gap, as the valence and conduction bands touch. Without it there is none, as they overlap by at least 0.04 eV."]}, "run_times": {"relaxation_and_ground_state": ["The learned potential PET-OMat, first guess at the structure, which DFT may not use (12 atoms): 8 s on 4 vCPUs (AMD EPYC).", "r²SCAN single point, 11 runs: from 18 s (12 atoms, 96 k-points, spin-polarised, light settings) to 68 s (24 atoms, 48 k-points, spin-polarised, light settings) on 4 vCPUs, summing to 6.1 min.", "r²SCAN single point, 24 runs (spin-polarised): from 10 s to 69 s (both of those: 24 atoms, 48 k-points, light settings) on 16 vCPUs, summing to 13 min.", "r²SCAN relaxation, 3 runs (spin-polarised): from 97 s (12 atoms, 216 k-points, 5 steps) to 5.3 min (24 atoms, 5×5×5 k-mesh, 15 steps) on 16 vCPUs (Intel Xeon), summing to 8.7 min.", "r²SCAN single point with band energies, 3 runs (24 atoms, 245 k-points, spin-polarised): from 67 s (bands at 7 k-points) to 2.0 min (bands at 115 k-points) on 16 vCPUs (Intel Xeon), summing to 4.5 min.", "r²SCAN single point with density of states (24 atoms, 4×4×4 k-mesh, 8×8×8 k-mesh for the density of states, spin-polarised): 32 s on 16 vCPUs (Intel Xeon).", "r²SCAN+SOC single point with density of states (24 atoms, 4×4×4 k-mesh, 8×8×8 k-mesh for the density of states): 7.5 min on 16 vCPUs (Intel Xeon).", "r²SCAN+SOC single point with band energies (24 atoms, 4×4×4 k-mesh, bands at 12 k-points): 5.3 min on 16 vCPUs (Intel Xeon).", "Together these used 11 vCPU-hours."]}}